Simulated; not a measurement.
{"material": "amorphous Si₀.₈Sm₀.₂O₁.₉ on GaN", "family": "amorphous insulators on GaN and silicon carbide", "design": {"channel": "GaN", "host": "Si", "guest": "Sm", "share": 0.2, "nitrogen": 0}, "what": "one periodic stack of amorphous Si₀.₈Sm₀.₂O₁.₉ and GaN(0001), with two interfaces", "formula": "Ga120Sm8H18N120O85Si32", "method": "Quenched from the melt with the learned potential PET-MAD, and partly relaxed in r²SCAN (our DFT code) with the channel's inner planes held. The barriers use this stack's line-up, HSE06 edges for the channel, and dielectric-dependent PBE0 edges for the vibrating glass. The channel is two mirrored halves, whose backs are capped with hydrogen and face each other across a gap.", "check_against_measurements": {"summary": "Barriers for holes were compared with 18 photoemission values from three groups, mostly of simple oxides on GaN. A change of insulator within one group's values was 0.63 eV off, against 1.03 eV for predicting no change, but among the metal oxides alone it was hardly better than predicting no change. Barriers for electrons failed the same check (1.6 eV off, no better than no change), and oxynitrides, the interface's own dipole and the other properties are unchecked.", "properties": {"barrier for holes": {"bar": "missed, with an error in a change of 0.63 eV, where 0.5 was allowed and predicting no change gives 1.03", "least_change_taken_as_resolved": "0.65 eV"}}, "failed": {"barrier for electrons": "an error in a change of 1.63 eV, against a bar of 0.50 and 1.60 for predicting no change"}}, "known_limit": "Against 12 measured cases on GaN and SiC, ten of this method's conduction edges were within about 0.8 eV, as often high as low. MgO's was about 3 eV too low, and that of an oxide of Al and Ti 1.5 eV too high. So a change in the barrier for electrons between insulators was no better than predicting none. Where our DFT code holds a lanthanide's 4f shell in the core, it uses pslibrary's PAW files with an added f projector. That projector was set by agreement with VASP, so a repeat in VASP isn't wholly independent.", "caveats": ["The learned potential treated Sm as Y. DFT has Sm with its 4f shell in the core, so the edges leave out any 4f levels.", "By our own rule, a cell is partly crystallised if its cations' strongest Bragg peak is over half a perfect crystal's. Glassy ones have 0.15 to 0.4 of it, and some lie between.", "The hybrid's gaps of these glasses can miss those of real films by about 2 eV either way. Silica's is 9.9 eV against a measured 8.9 (Afanas'ev and Stesmans, 2000), and MgO's barriers on GaN are 2.3 eV for holes and 0.1 for electrons, against a measured 1.2 and 2.8 (Supardan and colleagues, 2019)."], "against_photoemission": "This very pair wasn't compared. In the check's SiO₂ on GaN, the barrier for holes is within 0.1 eV of the median of 2 series of measurements (whose values span 1.2 eV). This design may miss by another amount.", "quench_ps": 13.8, "partly_crystallised": false, "strongest_bragg_peak_of_the_cations": 0.18, "barriers_ev": {"electrons": 2.75, "holes": 2.287}, "r2scan_gap_at_one_k_point_ev": 2.33, "largest_force_left_ev_angstrom": 0.091, "structure_from_learned_potential": {"lattice_angstrom": [[9.567, 5.524, 0.0], [-9.567, 5.524, 0.0], [0.0, 0.0, 46.377]], "sites_fractional": [["Ga", 0.0044, 0.502, 0.603], ["Ga", 0.1669, 0.832, 0.6067], ["Ga", 0.0098, 0.0084, 0.6036], ["Ga", 0.1676, 0.3334, 0.6017], ["Ga", 0.3375, 0.6683, 0.5981], ["Ga", 0.3389, 0.1715, 0.6072], ["Ga", 0.5032, 0.5038, 0.6058], ["Ga", 0.6749, 0.838, 0.606], ["Ga", 0.5043, 0.0013, 0.6106], ["Ga", 0.672, 0.3419, 0.6054], ["Ga", 0.84, 0.6759, 0.6046], ["Ga", 0.835, 0.1696, 0.6052], ["N", 0.1717, 0.6696, 0.5901], ["N", 0.3374, 0.0006, 0.5942], ["N", 0.1743, 0.1706, 0.5901], ["N", 0.335, 0.5004, 0.59], ["N", 0.5065, 0.836, 0.5922], ["N", 0.5027, 0.338, 0.5915], ["N", 0.6693, 0.67, 0.5913], ["N", 0.8378, 0.0044, 0.591], ["N", 0.6666, 0.1696, 0.5929], ["N", 0.8404, 0.5087, 0.5911], ["N", 0.0079, 0.84, 0.5904], ["N", 0.0005, 0.3332, 0.5891], ["Ga", 0.1659, 0.6673, 0.5481], ["Ga", 0.3343, 0.0001, 0.5509], ["Ga", 0.1679, 0.1663, 0.5485], ["Ga", 0.3339, 0.4989, 0.5479], ["Ga", 0.5032, 0.8363, 0.5491], ["Ga", 0.4999, 0.3336, 0.5496], ["Ga", 0.6669, 0.6672, 0.5494], ["Ga", 0.8342, 0.001, 0.5491], ["Ga", 0.6662, 0.1669, 0.5502], ["Ga", 0.8336, 0.5011, 0.5491], ["Ga", 0.0013, 0.8341, 0.5489], ["Ga", 0.9992, 0.3326, 0.5481], ["N", 0.0, 0.5, 0.5352], ["N", 0.1667, 0.8333, 0.5352], ["N", 0.0, 0.0, 0.5352], ["N", 0.1667, 0.3333, 0.5352], ["N", 0.3333, 0.6667, 0.5352], ["N", 0.3333, 0.1667, 0.5352], ["N", 0.5, 0.5, 0.5352], ["N", 0.6667, 0.8333, 0.5352], ["N", 0.5, 0.0, 0.5352], ["N", 0.6667, 0.3333, 0.5352], ["N", 0.8333, 0.6667, 0.5352], ["N", 0.8333, 0.1667, 0.5352], ["Ga", 0.0, 0.5, 0.493], ["Ga", 0.1667, 0.8333, 0.493], ["Ga", 0.0, 0.0, 0.493], ["Ga", 0.1667, 0.3333, 0.493], ["Ga", 0.3333, 0.6667, 0.493], ["Ga", 0.3333, 0.1667, 0.493], ["Ga", 0.5, 0.5, 0.493], ["Ga", 0.6667, 0.8333, 0.493], ["Ga", 0.5, 0.0, 0.493], ["Ga", 0.6667, 0.3333, 0.493], ["Ga", 0.8333, 0.6667, 0.493], ["Ga", 0.8333, 0.1667, 0.493], ["N", 0.1667, 0.6667, 0.4792], ["N", 0.3333, 1.0, 0.4792], ["N", 0.1667, 0.1667, 0.4792], ["N", 0.3333, 0.5, 0.4792], ["N", 0.5, 0.8333, 0.4792], ["N", 0.5, 0.3333, 0.4792], ["N", 0.6667, 0.6667, 0.4792], ["N", 0.8333, 1.0, 0.4792], ["N", 0.6667, 0.1667, 0.4792], ["N", 0.8333, 0.5, 0.4792], ["N", 0.0, 0.8333, 0.4792], ["N", 1.0, 0.3333, 0.4792], ["Ga", 0.1667, 0.6667, 0.437], ["Ga", 0.3333, 1.0, 0.437], ["Ga", 0.1667, 0.1667, 0.437], ["Ga", 0.3333, 0.5, 0.437], ["Ga", 0.5, 0.8333, 0.437], ["Ga", 0.5, 0.3333, 0.437], ["Ga", 0.6667, 0.6667, 0.437], ["Ga", 0.8333, 1.0, 0.437], ["Ga", 0.6667, 0.1667, 0.437], ["Ga", 0.8333, 0.5, 0.437], ["Ga", 0.0, 0.8333, 0.437], ["Ga", 1.0, 0.3333, 0.437], ["N", 0.0, 0.5, 0.4232], ["N", 0.1667, 0.8333, 0.4232], ["N", 0.0, 0.0, 0.4232], ["N", 0.1667, 0.3333, 0.4232], ["N", 0.3333, 0.6667, 0.4232], ["N", 0.3333, 0.1667, 0.4232], ["N", 0.5, 0.5, 0.4232], ["N", 0.6667, 0.8333, 0.4232], ["N", 0.5, 0.0, 0.4232], ["N", 0.6667, 0.3333, 0.4232], ["N", 0.8333, 0.6667, 0.4232], ["N", 0.8333, 0.1667, 0.4232], ["Ga", 0.0, 0.5, 0.381], ["Ga", 0.1667, 0.8333, 0.381], ["Ga", 0.0, 0.0, 0.381], ["Ga", 0.1667, 0.3333, 0.381], ["Ga", 0.3333, 0.6667, 0.381], ["Ga", 0.3333, 0.1667, 0.381], ["Ga", 0.5, 0.5, 0.381], ["Ga", 0.6667, 0.8333, 0.381], ["Ga", 0.5, 0.0, 0.381], ["Ga", 0.6667, 0.3333, 0.381], ["Ga", 0.8333, 0.6667, 0.381], ["Ga", 0.8333, 0.1667, 0.381], ["N", 0.1667, 0.6667, 0.3672], ["N", 0.3333, 1.0, 0.3672], ["N", 0.1667, 0.1667, 0.3672], ["N", 0.3333, 0.5, 0.3672], ["N", 0.5, 0.8333, 0.3672], ["N", 0.5, 0.3333, 0.3672], ["N", 0.6667, 0.6667, 0.3672], ["N", 0.8333, 1.0, 0.3672], ["N", 0.6667, 0.1667, 0.3672], ["N", 0.8333, 0.5, 0.3672], ["N", 0.0, 0.8333, 0.3672], ["N", 1.0, 0.3333, 0.3672], ["H", 0.3333, 1.0, 0.3452], ["H", 0.1667, 0.1667, 0.3452], ["H", 0.3333, 0.5, 0.3452], ["H", 0.5, 0.8333, 0.3452], ["H", 0.6667, 0.6667, 0.3452], ["H", 0.6667, 0.1667, 0.3452], ["H", 0.8333, 0.5, 0.3452], ["H", 0.0, 0.8333, 0.3452], ["H", 1.0, 0.3333, 0.3452], ["Ga", 0.0064, 0.5, 0.0007], ["Ga", 0.1642, 0.8337, 0.9988], ["Ga", 0.9868, 0.9885, 0.9941], ["Ga", 0.1574, 0.3261, 0.003], ["Ga", 0.338, 0.666, 0.9984], ["Ga", 0.3235, 0.1608, 0.0012], ["Ga", 0.4887, 0.4897, 0.0032], ["Ga", 0.6613, 0.8316, 0.9991], ["Ga", 0.4931, 0.9933, 0.0001], ["Ga", 0.6592, 0.3203, 0.0017], ["Ga", 0.8168, 0.6481, 0.9986], ["Ga", 0.8275, 0.1613, 0.0033], ["N", 0.172, 0.671, 0.0134], ["N", 0.329, 0.9992, 0.0144], ["N", 0.1501, 0.1549, 0.0138], ["N", 0.3242, 0.4928, 0.0147], ["N", 0.4982, 0.8292, 0.0147], ["N", 0.4942, 0.3268, 0.0153], ["N", 0.6577, 0.6606, 0.0131], ["N", 0.8297, 0.9933, 0.0131], ["N", 0.6597, 0.1555, 0.0159], ["N", 0.8321, 0.4903, 0.013], ["N", 0.9873, 0.8221, 0.0104], ["N", 0.9959, 0.3305, 0.0152], ["Ga", 0.1687, 0.6685, 0.0555], ["Ga", 0.3333, 0.9999, 0.056], ["Ga", 0.1635, 0.164, 0.0558], ["Ga", 0.3321, 0.5, 0.0566], ["Ga", 0.5001, 0.8329, 0.0559], ["Ga", 0.4992, 0.3319, 0.0567], ["Ga", 0.6661, 0.6669, 0.0557], ["Ga", 0.8338, 0.9983, 0.0553], ["Ga", 0.6652, 0.1645, 0.0569], ["Ga", 0.8336, 0.499, 0.0556], ["Ga", 0.9984, 0.8327, 0.0542], ["Ga", 0.9997, 0.3334, 0.0569], ["N", 0.0, 0.5, 0.0698], ["N", 0.1667, 0.8333, 0.0698], ["N", 0.0, 0.0, 0.0698], ["N", 0.1667, 0.3333, 0.0698], ["N", 0.3333, 0.6667, 0.0698], ["N", 0.3333, 0.1667, 0.0698], ["N", 0.5, 0.5, 0.0698], ["N", 0.6667, 0.8333, 0.0698], ["N", 0.5, 0.0, 0.0698], ["N", 0.6667, 0.3333, 0.0698], ["N", 0.8333, 0.6667, 0.0698], ["N", 0.8333, 0.1667, 0.0698], ["Ga", 0.0, 0.5, 0.112], ["Ga", 0.1667, 0.8333, 0.112], ["Ga", 0.0, 0.0, 0.112], ["Ga", 0.1667, 0.3333, 0.112], ["Ga", 0.3333, 0.6667, 0.112], ["Ga", 0.3333, 0.1667, 0.112], ["Ga", 0.5, 0.5, 0.112], ["Ga", 0.6667, 0.8333, 0.112], ["Ga", 0.5, 0.0, 0.112], ["Ga", 0.6667, 0.3333, 0.112], ["Ga", 0.8333, 0.6667, 0.112], ["Ga", 0.8333, 0.1667, 0.112], ["N", 0.1667, 0.6667, 0.1258], ["N", 0.3333, 1.0, 0.1258], ["N", 0.1667, 0.1667, 0.1258], ["N", 0.3333, 0.5, 0.1258], ["N", 0.5, 0.8333, 0.1258], ["N", 0.5, 0.3333, 0.1258], ["N", 0.6667, 0.6667, 0.1258], ["N", 0.8333, 1.0, 0.1258], ["N", 0.6667, 0.1667, 0.1258], ["N", 0.8333, 0.5, 0.1258], ["N", 0.0, 0.8333, 0.1258], ["N", 1.0, 0.3333, 0.1258], ["Ga", 0.1667, 0.6667, 0.168], ["Ga", 0.3333, 1.0, 0.168], ["Ga", 0.1667, 0.1667, 0.168], ["Ga", 0.3333, 0.5, 0.168], ["Ga", 0.5, 0.8333, 0.168], ["Ga", 0.5, 0.3333, 0.168], ["Ga", 0.6667, 0.6667, 0.168], ["Ga", 0.8333, 1.0, 0.168], ["Ga", 0.6667, 0.1667, 0.168], ["Ga", 0.8333, 0.5, 0.168], ["Ga", 0.0, 0.8333, 0.168], ["Ga", 1.0, 0.3333, 0.168], ["N", 0.0, 0.5, 0.1818], ["N", 0.1667, 0.8333, 0.1818], ["N", 0.0, 0.0, 0.1818], ["N", 0.1667, 0.3333, 0.1818], ["N", 0.3333, 0.6667, 0.1818], ["N", 0.3333, 0.1667, 0.1818], ["N", 0.5, 0.5, 0.1818], ["N", 0.6667, 0.8333, 0.1818], ["N", 0.5, 0.0, 0.1818], ["N", 0.6667, 0.3333, 0.1818], ["N", 0.8333, 0.6667, 0.1818], ["N", 0.8333, 0.1667, 0.1818], ["Ga", 0.0, 0.5, 0.224], ["Ga", 0.1667, 0.8333, 0.224], ["Ga", 0.0, 0.0, 0.224], ["Ga", 0.1667, 0.3333, 0.224], ["Ga", 0.3333, 0.6667, 0.224], ["Ga", 0.3333, 0.1667, 0.224], ["Ga", 0.5, 0.5, 0.224], ["Ga", 0.6667, 0.8333, 0.224], ["Ga", 0.5, 0.0, 0.224], ["Ga", 0.6667, 0.3333, 0.224], ["Ga", 0.8333, 0.6667, 0.224], ["Ga", 0.8333, 0.1667, 0.224], ["N", 0.1667, 0.6667, 0.2378], ["N", 0.3333, 1.0, 0.2378], ["N", 0.1667, 0.1667, 0.2378], ["N", 0.3333, 0.5, 0.2378], ["N", 0.5, 0.8333, 0.2378], ["N", 0.5, 0.3333, 0.2378], ["N", 0.6667, 0.6667, 0.2378], ["N", 0.8333, 1.0, 0.2378], ["N", 0.6667, 0.1667, 0.2378], ["N", 0.8333, 0.5, 0.2378], ["N", 0.0, 0.8333, 0.2378], ["N", 1.0, 0.3333, 0.2378], ["H", 0.3333, 1.0, 0.2598], ["H", 0.1667, 0.1667, 0.2598], ["H", 0.3333, 0.5, 0.2598], ["H", 0.5, 0.8333, 0.2598], ["H", 0.6667, 0.6667, 0.2598], ["H", 0.6667, 0.1667, 0.2598], ["H", 0.8333, 0.5, 0.2598], ["H", 0.0, 0.8333, 0.2598], ["H", 1.0, 0.3333, 0.2598], ["O", 0.8369, 0.1912, 0.9651], ["Si", 0.8949, 0.9569, 0.9214], ["Sm", 0.0496, 0.4327, 0.7761], ["O", 0.5914, 0.7948, 0.8544], ["Si", 0.1344, 0.7525, 0.7891], ["O", 0.4086, 0.0783, 0.9282], ["O", 0.7266, 0.0024, 0.7661], ["O", 0.6456, 0.2471, 0.8275], ["O", 0.8953, 0.5738, 0.6767], ["O", 0.0209, 0.4764, 0.6413], ["O", 0.2066, 0.298, 0.8643], ["O", 0.5239, 0.3788, 0.7901], ["O", 0.6571, 0.8327, 0.9591], ["Si", 0.5521, 0.087, 0.8185], ["Si", 0.5594, 0.9171, 0.77], ["O", 0.4797, 0.4618, 0.8743], ["Si", 0.0072, 0.3345, 0.6533], ["O", 0.0343, 0.9896, 0.9025], ["Si", 0.6015, 0.487, 0.9428], ["Sm", 0.6382, 0.9648, 0.888], ["O", 0.7215, 0.5058, 0.8314], ["Si", 0.3231, 0.9196, 0.9429], ["O", 0.9272, 0.7417, 0.8747], ["O", 0.4401, 0.9167, 0.9635], ["O", 0.9634, 0.2316, 0.7558], ["O", 0.0441, 0.3494, 0.6879], ["O", 0.3982, 0.6327, 0.9627], ["Si", 0.5309, 0.7104, 0.9415], ["O", 0.0404, 0.9825, 0.8453], ["O", 0.4752, 0.8175, 0.7441], ["Si", 0.3465, 0.3132, 0.8803], ["Si", 0.2947, 0.3004, 0.948], ["Si", 0.8446, 0.624, 0.7591], ["O", 0.1684, 0.4364, 0.8205], ["O", 0.4762, 0.5464, 0.6424], ["O", 0.0806, 0.5227, 0.9642], ["O", 0.5233, 0.9717, 0.6478], ["O", 0.1962, 0.9112, 0.8733], ["O", 0.353, 0.456, 0.7702], ["Si", 0.6302, 0.5264, 0.8057], ["Si", 0.8097, 0.1325, 0.743], ["Si", 0.8725, 0.8735, 0.6557], ["O", 0.5209, 0.0271, 0.7858], ["O", 0.0784, 0.754, 0.8208], ["O", 0.2293, 0.6764, 0.7917], ["Si", 0.079, 0.4849, 0.7082], ["Sm", 0.3641, 0.6311, 0.8241], ["Si", 0.9743, 0.0129, 0.8174], ["O", 0.7493, 0.6384, 0.7839], ["O", 0.7636, 0.8402, 0.9021], ["O", 0.8633, 0.1963, 0.6448], ["O", 0.7786, 0.0676, 0.7112], ["O", 0.1419, 0.3204, 0.6416], ["O", 0.4815, 0.7618, 0.9116], ["O", 0.8488, 0.0807, 0.9145], ["O", 0.884, 0.4425, 0.8582], ["Sm", 0.6738, 0.6475, 0.8696], ["Sm", 0.0573, 0.6501, 0.8592], ["O", 0.6795, 0.3933, 0.6424], ["O", 0.0779, 0.8203, 0.695], ["Si", 0.7688, 0.362, 0.7279], ["O", 0.5882, 0.2314, 0.9674], ["O", 0.7219, 0.2198, 0.7449], ["O", 0.2685, 0.7959, 0.9181], ["O", 0.94, 0.4454, 0.7269], ["Sm", 0.2131, 0.2247, 0.6738], ["O", 0.3692, 0.1817, 0.8729], ["Si", 0.5056, 0.5512, 0.6763], ["Sm", 0.4039, 0.5959, 0.7324], ["Si", 0.7299, 0.463, 0.6731], ["Si", 0.8389, 0.2049, 0.9316], ["O", 0.282, 0.6777, 0.8678], ["O", 0.5524, 0.5953, 0.8225], ["O", 0.0383, 0.0, 0.7875], ["O", 0.4703, 0.9986, 0.881], ["O", 0.7012, 0.3391, 0.6964], ["O", 0.2743, 0.2713, 0.8131], ["Si", 0.0583, 0.6942, 0.6732], ["Sm", 0.6265, 0.9293, 0.6809], ["O", 0.3962, 0.0281, 0.8317], ["O", 0.4525, 0.4191, 0.9623], ["O", 0.1296, 0.7668, 0.6435], ["O", 0.1834, 0.8797, 0.9606], ["O", 0.7302, 0.8766, 0.6458], ["O", 0.8753, 0.7439, 0.7359], ["Si", 0.0445, 0.9072, 0.8746], ["O", 0.9759, 0.3461, 0.9213], ["O", 0.0888, 0.0, 0.7316], ["O", 0.5898, 0.3624, 0.9219], ["O", 0.3019, 0.3037, 0.9142], ["O", 0.6874, 0.1802, 0.9189], ["O", 0.1767, 0.3474, 0.9578], ["O", 0.2655, 0.163, 0.9639], ["O", 0.6502, 0.025, 0.834], ["Si", 0.6564, 0.8847, 0.825], ["O", 0.6411, 0.5356, 0.6837], ["O", 0.1861, 0.51, 0.7338], ["O", 0.8832, 0.8873, 0.6908], ["O", 0.8528, 0.7318, 0.6423], ["O", 0.3705, 0.4301, 0.6947], ["O", 0.3308, 0.1947, 0.6456], ["Si", 0.1575, 0.0214, 0.7641], ["O", 0.0038, 0.1706, 0.823], ["Si", 0.3597, 0.3234, 0.7828], ["Si", 0.9796, 0.8591, 0.7134], ["Si", 0.565, 0.2092, 0.9336], ["O", 0.0135, 0.0126, 0.6443], ["O", 0.5434, 0.8126, 0.7987], ["Si", 0.1155, 0.4442, 0.9399], ["O", 0.9388, 0.9656, 0.9548], ["O", 0.5805, 0.6045, 0.9258], ["O", 0.7419, 0.4711, 0.746], ["O", 0.1426, 0.6271, 0.6898], ["O", 0.5277, 0.6954, 0.6917], ["O", 0.9973, 0.646, 0.7688], ["O", 0.8811, 0.4144, 0.8016], ["Si", 0.3602, 0.0332, 0.8659], ["Si", 0.3135, 0.6948, 0.9022], ["O", 0.2277, 0.539, 0.9158], ["Si", 0.1613, 0.2938, 0.831], ["Si", 0.7901, 0.3984, 0.8295], ["O", 0.2908, 0.1796, 0.7636], ["O", 0.2002, 0.904, 0.7722], ["O", 0.8071, 0.9046, 0.8189], ["O", 0.7331, 0.5538, 0.9637]]}, "structure_after_r2scan": {"lattice_angstrom": [[9.567, 5.524, 0.0], [-9.567, 5.524, 0.0], [0.0, 0.0, 46.377]], "sites_fractional": [["Ga", 0.0039, 0.5012, 0.603], ["Ga", 0.1662, 0.8316, 0.6065], ["Ga", 0.0087, 0.0073, 0.6036], ["Ga", 0.1672, 0.3326, 0.6018], ["Ga", 0.3376, 0.6681, 0.5987], ["Ga", 0.3381, 0.171, 0.6073], ["Ga", 0.5029, 0.5037, 0.6058], ["Ga", 0.6743, 0.8379, 0.6062], ["Ga", 0.5035, 0.0019, 0.61], ["Ga", 0.6721, 0.3422, 0.6054], ["Ga", 0.8393, 0.6753, 0.6047], ["Ga", 0.8349, 0.1692, 0.6055], ["N", 0.1714, 0.6692, 0.5903], ["N", 0.3362, 0.0003, 0.5939], ["N", 0.1734, 0.1699, 0.5902], ["N", 0.3347, 0.5, 0.5902], ["N", 0.5065, 0.8361, 0.5923], ["N", 0.5028, 0.3378, 0.5917], ["N", 0.6689, 0.67, 0.5914], ["N", 0.8374, 0.0042, 0.5911], ["N", 0.6674, 0.1705, 0.5929], ["N", 0.8404, 0.5088, 0.5911], ["N", 0.007, 0.8393, 0.5904], ["N", 0.0003, 0.3327, 0.5892], ["Ga", 0.1661, 0.6674, 0.5483], ["Ga", 0.334, 0.0002, 0.5508], ["Ga", 0.1678, 0.1663, 0.5487], ["Ga", 0.3338, 0.4989, 0.5481], ["Ga", 0.5031, 0.8361, 0.5492], ["Ga", 0.4999, 0.3336, 0.5497], ["Ga", 0.6669, 0.6672, 0.5495], ["Ga", 0.8341, 0.001, 0.5493], ["Ga", 0.6665, 0.1671, 0.5503], ["Ga", 0.8337, 0.5012, 0.5491], ["Ga", 0.0011, 0.834, 0.549], ["Ga", 0.9992, 0.3325, 0.5482], ["N", 0.0, 0.5, 0.5352], ["N", 0.1667, 0.8333, 0.5352], ["N", 0.0, 0.0, 0.5352], ["N", 0.1667, 0.3333, 0.5352], ["N", 0.3333, 0.6667, 0.5352], ["N", 0.3333, 0.1667, 0.5352], ["N", 0.5, 0.5, 0.5352], ["N", 0.6667, 0.8333, 0.5352], ["N", 0.5, 0.0, 0.5352], ["N", 0.6667, 0.3333, 0.5352], ["N", 0.8333, 0.6667, 0.5352], ["N", 0.8333, 0.1667, 0.5352], ["Ga", 0.0, 0.5, 0.493], ["Ga", 0.1667, 0.8333, 0.493], ["Ga", 0.0, 0.0, 0.493], ["Ga", 0.1667, 0.3333, 0.493], ["Ga", 0.3333, 0.6667, 0.493], ["Ga", 0.3333, 0.1667, 0.493], ["Ga", 0.5, 0.5, 0.493], ["Ga", 0.6667, 0.8333, 0.493], ["Ga", 0.5, 0.0, 0.493], ["Ga", 0.6667, 0.3333, 0.493], ["Ga", 0.8333, 0.6667, 0.493], ["Ga", 0.8333, 0.1667, 0.493], ["N", 0.1667, 0.6667, 0.4792], ["N", 0.3333, 1.0, 0.4792], ["N", 0.1667, 0.1667, 0.4792], ["N", 0.3333, 0.5, 0.4792], ["N", 0.5, 0.8333, 0.4792], ["N", 0.5, 0.3333, 0.4792], ["N", 0.6667, 0.6667, 0.4792], ["N", 0.8333, 1.0, 0.4792], ["N", 0.6667, 0.1667, 0.4792], ["N", 0.8333, 0.5, 0.4792], ["N", 0.0, 0.8333, 0.4792], ["N", 1.0, 0.3333, 0.4792], ["Ga", 0.1667, 0.6667, 0.437], ["Ga", 0.3333, 1.0, 0.437], ["Ga", 0.1667, 0.1667, 0.437], ["Ga", 0.3333, 0.5, 0.437], ["Ga", 0.5, 0.8333, 0.437], ["Ga", 0.5, 0.3333, 0.437], ["Ga", 0.6667, 0.6667, 0.437], ["Ga", 0.8333, 1.0, 0.437], ["Ga", 0.6667, 0.1667, 0.437], ["Ga", 0.8333, 0.5, 0.437], ["Ga", 0.0, 0.8333, 0.437], ["Ga", 1.0, 0.3333, 0.437], ["N", 0.0, 0.5, 0.4232], ["N", 0.1667, 0.8333, 0.4232], ["N", 0.0, 0.0, 0.4232], ["N", 0.1667, 0.3333, 0.4232], ["N", 0.3333, 0.6667, 0.4232], ["N", 0.3333, 0.1667, 0.4232], ["N", 0.5, 0.5, 0.4232], ["N", 0.6667, 0.8333, 0.4232], ["N", 0.5, 0.0, 0.4232], ["N", 0.6667, 0.3333, 0.4232], ["N", 0.8333, 0.6667, 0.4232], ["N", 0.8333, 0.1667, 0.4232], ["Ga", 0.0, 0.5, 0.381], ["Ga", 0.1667, 0.8333, 0.381], ["Ga", 0.0, 0.0, 0.381], ["Ga", 0.1667, 0.3333, 0.381], ["Ga", 0.3333, 0.6667, 0.381], ["Ga", 0.3333, 0.1667, 0.381], ["Ga", 0.5, 0.5, 0.381], ["Ga", 0.6667, 0.8333, 0.381], ["Ga", 0.5, 0.0, 0.381], ["Ga", 0.6667, 0.3333, 0.381], ["Ga", 0.8333, 0.6667, 0.381], ["Ga", 0.8333, 0.1667, 0.381], ["N", 0.1667, 0.6667, 0.3672], ["N", 0.3333, 1.0, 0.3672], ["N", 0.1667, 0.1667, 0.3672], ["N", 0.3333, 0.5, 0.3672], ["N", 0.5, 0.8333, 0.3672], ["N", 0.5, 0.3333, 0.3672], ["N", 0.6667, 0.6667, 0.3672], ["N", 0.8333, 1.0, 0.3672], ["N", 0.6667, 0.1667, 0.3672], ["N", 0.8333, 0.5, 0.3672], ["N", 0.0, 0.8333, 0.3672], ["N", 1.0, 0.3333, 0.3672], ["H", 0.3333, 1.0, 0.3452], ["H", 0.1667, 0.1667, 0.3452], ["H", 0.3333, 0.5, 0.3452], ["H", 0.5, 0.8333, 0.3452], ["H", 0.6667, 0.6667, 0.3452], ["H", 0.6667, 0.1667, 0.3452], ["H", 0.8333, 0.5, 0.3452], ["H", 0.0, 0.8333, 0.3452], ["H", 1.0, 0.3333, 0.3452], ["Ga", 0.008, 0.5032, 0.0007], ["Ga", 0.168, 0.8379, 0.9984], ["Ga", 0.9889, 0.9918, 0.9939], ["Ga", 0.1596, 0.3289, 0.0027], ["Ga", 0.3399, 0.6671, 0.9984], ["Ga", 0.325, 0.1636, 0.0012], ["Ga", 0.4932, 0.4929, 0.0034], ["Ga", 0.6633, 0.8335, 0.9988], ["Ga", 0.4952, 0.9948, 0.0004], ["Ga", 0.6619, 0.3238, 0.0022], ["Ga", 0.8208, 0.6534, 0.9981], ["Ga", 0.83, 0.1644, 0.0027], ["N", 0.1745, 0.6741, 0.0132], ["N", 0.3321, 0.0026, 0.0145], ["N", 0.1519, 0.1577, 0.0136], ["N", 0.3273, 0.4949, 0.0145], ["N", 0.4998, 0.8309, 0.0145], ["N", 0.4961, 0.3288, 0.0153], ["N", 0.6609, 0.6635, 0.0132], ["N", 0.8312, 0.9959, 0.0129], ["N", 0.6619, 0.1583, 0.0154], ["N", 0.8341, 0.4946, 0.0128], ["N", 0.991, 0.826, 0.0102], ["N", 0.9985, 0.3336, 0.0151], ["Ga", 0.1691, 0.6691, 0.0554], ["Ga", 0.3336, 0.0003, 0.056], ["Ga", 0.1635, 0.1643, 0.0557], ["Ga", 0.3323, 0.5002, 0.0565], ["Ga", 0.5002, 0.8331, 0.0559], ["Ga", 0.4991, 0.332, 0.0568], ["Ga", 0.6666, 0.6674, 0.0557], ["Ga", 0.8338, 0.9987, 0.0552], ["Ga", 0.6654, 0.1647, 0.0567], ["Ga", 0.834, 0.4999, 0.0556], ["Ga", 0.9989, 0.8331, 0.0541], ["Ga", 0.9999, 0.3337, 0.0568], ["N", 0.0, 0.5, 0.0698], ["N", 0.1667, 0.8333, 0.0698], ["N", 0.0, 0.0, 0.0698], ["N", 0.1667, 0.3333, 0.0698], ["N", 0.3333, 0.6667, 0.0698], ["N", 0.3333, 0.1667, 0.0698], ["N", 0.5, 0.5, 0.0698], ["N", 0.6667, 0.8333, 0.0698], ["N", 0.5, 0.0, 0.0698], ["N", 0.6667, 0.3333, 0.0698], ["N", 0.8333, 0.6667, 0.0698], ["N", 0.8333, 0.1667, 0.0698], ["Ga", 0.0, 0.5, 0.112], ["Ga", 0.1667, 0.8333, 0.112], ["Ga", 0.0, 0.0, 0.112], ["Ga", 0.1667, 0.3333, 0.112], ["Ga", 0.3333, 0.6667, 0.112], ["Ga", 0.3333, 0.1667, 0.112], ["Ga", 0.5, 0.5, 0.112], ["Ga", 0.6667, 0.8333, 0.112], ["Ga", 0.5, 0.0, 0.112], ["Ga", 0.6667, 0.3333, 0.112], ["Ga", 0.8333, 0.6667, 0.112], ["Ga", 0.8333, 0.1667, 0.112], ["N", 0.1667, 0.6667, 0.1258], ["N", 0.3333, 1.0, 0.1258], ["N", 0.1667, 0.1667, 0.1258], ["N", 0.3333, 0.5, 0.1258], ["N", 0.5, 0.8333, 0.1258], ["N", 0.5, 0.3333, 0.1258], ["N", 0.6667, 0.6667, 0.1258], ["N", 0.8333, 1.0, 0.1258], ["N", 0.6667, 0.1667, 0.1258], ["N", 0.8333, 0.5, 0.1258], ["N", 0.0, 0.8333, 0.1258], ["N", 1.0, 0.3333, 0.1258], ["Ga", 0.1667, 0.6667, 0.168], ["Ga", 0.3333, 1.0, 0.168], ["Ga", 0.1667, 0.1667, 0.168], ["Ga", 0.3333, 0.5, 0.168], ["Ga", 0.5, 0.8333, 0.168], ["Ga", 0.5, 0.3333, 0.168], ["Ga", 0.6667, 0.6667, 0.168], ["Ga", 0.8333, 1.0, 0.168], ["Ga", 0.6667, 0.1667, 0.168], ["Ga", 0.8333, 0.5, 0.168], ["Ga", 0.0, 0.8333, 0.168], ["Ga", 1.0, 0.3333, 0.168], ["N", 0.0, 0.5, 0.1818], ["N", 0.1667, 0.8333, 0.1818], ["N", 0.0, 0.0, 0.1818], ["N", 0.1667, 0.3333, 0.1818], ["N", 0.3333, 0.6667, 0.1818], ["N", 0.3333, 0.1667, 0.1818], ["N", 0.5, 0.5, 0.1818], ["N", 0.6667, 0.8333, 0.1818], ["N", 0.5, 0.0, 0.1818], ["N", 0.6667, 0.3333, 0.1818], ["N", 0.8333, 0.6667, 0.1818], ["N", 0.8333, 0.1667, 0.1818], ["Ga", 0.0, 0.5, 0.224], ["Ga", 0.1667, 0.8333, 0.224], ["Ga", 0.0, 0.0, 0.224], ["Ga", 0.1667, 0.3333, 0.224], ["Ga", 0.3333, 0.6667, 0.224], ["Ga", 0.3333, 0.1667, 0.224], ["Ga", 0.5, 0.5, 0.224], ["Ga", 0.6667, 0.8333, 0.224], ["Ga", 0.5, 0.0, 0.224], ["Ga", 0.6667, 0.3333, 0.224], ["Ga", 0.8333, 0.6667, 0.224], ["Ga", 0.8333, 0.1667, 0.224], ["N", 0.1667, 0.6667, 0.2378], ["N", 0.3333, 1.0, 0.2378], ["N", 0.1667, 0.1667, 0.2378], ["N", 0.3333, 0.5, 0.2378], ["N", 0.5, 0.8333, 0.2378], ["N", 0.5, 0.3333, 0.2378], ["N", 0.6667, 0.6667, 0.2378], ["N", 0.8333, 1.0, 0.2378], ["N", 0.6667, 0.1667, 0.2378], ["N", 0.8333, 0.5, 0.2378], ["N", 0.0, 0.8333, 0.2378], ["N", 1.0, 0.3333, 0.2378], ["H", 0.3333, 1.0, 0.2598], ["H", 0.1667, 0.1667, 0.2598], ["H", 0.3333, 0.5, 0.2598], ["H", 0.5, 0.8333, 0.2598], ["H", 0.6667, 0.6667, 0.2598], ["H", 0.6667, 0.1667, 0.2598], ["H", 0.8333, 0.5, 0.2598], ["H", 0.0, 0.8333, 0.2598], ["H", 1.0, 0.3333, 0.2598], ["O", 0.8475, 0.1981, 0.9647], ["Si", 0.9025, 0.9624, 0.9209], ["Sm", 0.062, 0.4472, 0.7774], ["O", 0.5941, 0.8025, 0.8533], ["Si", 0.1439, 0.7688, 0.7884], ["O", 0.4225, 0.0996, 0.9282], ["O", 0.7294, 0.0111, 0.766], ["O", 0.6653, 0.2538, 0.8173], ["O", 0.8972, 0.5768, 0.6771], ["O", 0.0201, 0.476, 0.6412], ["O", 0.1792, 0.2808, 0.8672], ["O", 0.519, 0.3937, 0.7894], ["O", 0.6602, 0.834, 0.9588], ["Si", 0.5522, 0.0918, 0.8152], ["Si", 0.5613, 0.9217, 0.7685], ["O", 0.4439, 0.4816, 0.8693], ["Si", 0.0082, 0.3351, 0.6534], ["O", 0.0379, 0.9871, 0.9018], ["Si", 0.611, 0.501, 0.9421], ["Sm", 0.6468, 0.9829, 0.8863], ["O", 0.7067, 0.4933, 0.8334], ["Si", 0.3377, 0.9401, 0.9426], ["O", 0.9382, 0.7407, 0.8728], ["O", 0.4581, 0.939, 0.9624], ["O", 0.9707, 0.2393, 0.7568], ["O", 0.0496, 0.3548, 0.6878], ["O", 0.3988, 0.6421, 0.9619], ["Si", 0.532, 0.7178, 0.9407], ["O", 0.0318, 0.9829, 0.8451], ["O", 0.4878, 0.8331, 0.7404], ["Si", 0.3357, 0.3251, 0.8795], ["Si", 0.3049, 0.3141, 0.948], ["Si", 0.8577, 0.6334, 0.7593], ["O", 0.1538, 0.4393, 0.8259], ["O", 0.4756, 0.5437, 0.6425], ["O", 0.0801, 0.5278, 0.964], ["O", 0.5195, 0.9757, 0.6475], ["O", 0.21, 0.9349, 0.8713], ["O", 0.3337, 0.4653, 0.7761], ["Si", 0.6379, 0.5323, 0.806], ["Si", 0.8177, 0.143, 0.7436], ["Si", 0.8683, 0.8724, 0.6558], ["O", 0.5108, 0.0227, 0.7834], ["O", 0.0819, 0.7771, 0.8187], ["O", 0.2365, 0.691, 0.7929], ["Si", 0.0854, 0.491, 0.7076], ["Sm", 0.372, 0.6239, 0.8267], ["Si", 0.9714, 0.0145, 0.8167], ["O", 0.7666, 0.6395, 0.7858], ["O", 0.7692, 0.8459, 0.9021], ["O", 0.8636, 0.1965, 0.6451], ["O", 0.7918, 0.0843, 0.7115], ["O", 0.1411, 0.3184, 0.6416], ["O", 0.4858, 0.7721, 0.9109], ["O", 0.8589, 0.0887, 0.9143], ["O", 0.8509, 0.4142, 0.8632], ["Sm", 0.6758, 0.6514, 0.8711], ["Sm", 0.0477, 0.625, 0.8522], ["O", 0.6831, 0.3956, 0.6425], ["O", 0.0785, 0.8232, 0.6957], ["Si", 0.776, 0.3702, 0.7278], ["O", 0.6125, 0.2638, 0.9657], ["O", 0.7318, 0.2325, 0.7464], ["O", 0.2841, 0.8205, 0.9172], ["O", 0.9463, 0.4516, 0.726], ["Sm", 0.2079, 0.2162, 0.676], ["O", 0.3801, 0.2095, 0.8712], ["Si", 0.5066, 0.5504, 0.6764], ["Sm", 0.4157, 0.6019, 0.7341], ["Si", 0.7322, 0.465, 0.6732], ["Si", 0.8496, 0.2134, 0.9313], ["O", 0.2862, 0.6909, 0.8677], ["O", 0.5752, 0.6171, 0.8215], ["O", 0.0377, 0.0056, 0.7867], ["O", 0.4846, 0.0321, 0.879], ["O", 0.7033, 0.3414, 0.6967], ["O", 0.2716, 0.2838, 0.8168], ["Si", 0.0596, 0.6986, 0.6734], ["Sm", 0.6215, 0.9352, 0.6826], ["O", 0.4056, 0.0574, 0.8297], ["O", 0.4634, 0.4319, 0.9622], ["O", 0.1283, 0.7716, 0.6436], ["O", 0.1977, 0.8946, 0.9608], ["O", 0.7266, 0.8764, 0.6461], ["O", 0.8821, 0.7579, 0.7377], ["Si", 0.0505, 0.9077, 0.8733], ["O", 0.9866, 0.3534, 0.9207], ["O", 0.095, 0.0132, 0.7304], ["O", 0.6021, 0.3814, 0.9199], ["O", 0.3144, 0.3208, 0.9143], ["O", 0.7005, 0.1951, 0.9186], ["O", 0.1855, 0.3596, 0.9577], ["O", 0.275, 0.1766, 0.9638], ["O", 0.6437, 0.025, 0.8313], ["Si", 0.6542, 0.8854, 0.8229], ["O", 0.6429, 0.5366, 0.6839], ["O", 0.1939, 0.5186, 0.7331], ["O", 0.8827, 0.8883, 0.691], ["O", 0.8489, 0.7306, 0.6424], ["O", 0.374, 0.4311, 0.6955], ["O", 0.3278, 0.191, 0.6456], ["Si", 0.159, 0.0328, 0.7637], ["O", 0.9967, 0.1714, 0.8223], ["Si", 0.3512, 0.3337, 0.786], ["Si", 0.9828, 0.867, 0.7138], ["Si", 0.5807, 0.2294, 0.9325], ["O", 0.0096, 0.0101, 0.6441], ["O", 0.5428, 0.8129, 0.7962], ["Si", 0.1222, 0.455, 0.9398], ["O", 0.9453, 0.9716, 0.9545], ["O", 0.5786, 0.6097, 0.9242], ["O", 0.7524, 0.4827, 0.7455], ["O", 0.147, 0.6327, 0.689], ["O", 0.5305, 0.6955, 0.6913], ["O", 0.0116, 0.6546, 0.767], ["O", 0.9185, 0.4694, 0.8105], ["Si", 0.3693, 0.0593, 0.8642], ["Si", 0.3172, 0.7102, 0.9019], ["O", 0.2309, 0.5557, 0.9159], ["Si", 0.1467, 0.2936, 0.8339], ["Si", 0.7854, 0.3964, 0.8319], ["O", 0.2853, 0.1953, 0.7652], ["O", 0.2062, 0.9174, 0.7701], ["O", 0.8049, 0.9082, 0.8165], ["O", 0.7458, 0.5784, 0.9618]]}, "definitions": "The barrier for holes is the channel's valence edge less the insulator's, and that for electrons is the insulator's conduction edge less the channel's. By our own rule, the glass's valence edge passes over one filled level for every 20 anions, which in oxides usually puts it 0.2 to 0.7 eV under the highest, and with nitrogen can put it further. Its conduction edge passes over up to as many empty levels that are spread over fewer than ten atoms.", "run_times": ["r²SCAN and HSE06 on the channel's crystal in our DFT code (4 atoms): 11 s on 16 vCPUs (Intel Xeon).", "melt, quench and vibrations of the glass with PET-MAD, 6 runs (116 atoms): 2,537 to 2,732 s each on 4 vCPUs (AMD EPYC).", "r²SCAN relaxation of the glass in our DFT code, 6 runs (116 atoms): 136 to 487 s each on 16 vCPUs (AMD EPYC, Intel Xeon).", "levels of the glass in our DFT code, once with HSE06 and twice with dielectric-dependent PBE0, 6 runs (116 atoms): 236 to 790 s each on 16 vCPUs (AMD EPYC, Intel Xeon).", "melt and quench of the insulator on the channel with PET-MAD, 10 runs (293 atoms): 911 to 1,542 s each on 16 vCPUs (AMD EPYC, Intel Xeon).", "r²SCAN relaxation of the stack in our DFT code, 10 runs (383 atoms): 429 to 1,152 s each on 16 vCPUs (AMD EPYC, Intel Xeon)."]}